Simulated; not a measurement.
{"formula": "Ta5W4Mn", "space_group": "P4/mmm", "property": "orbital make-up of the electronic states", "method": {"name": "r²SCAN, with Löwdin's projections of the states", "program": "our DFT code", "known_error": "In our tests on 61 crystals, our DFT code and VASP agreed within 0.05 eV on a centre and 1 point on a share nine times in ten, but another choice of orbitals often changes a share by 10 to 60% of itself, and typically moves a centre by 0.1 eV, or by 0.3 for an early metal's d and 0.7 for a metal's p."}, "notes": ["Our DFT code projects the states on free atoms' orbitals, made orthogonal by Löwdin's method, and our own script averages over energy, so counts and shares are approximate.", "A shell's centre is the mean energy of the middle 80% of its filled states, over all its element's atoms, and its marks are the means around their 10% and 90% points. Its count includes its share of the bonds, so a formally empty shell has one too.", "Energies are from the Fermi level, and states are counted down to −12 eV, or −17 for Ta 5d and W 5d. A shell may have gaps between its marks, so its centre is a mean and needn't be a level. Weight in a distant band can pull a mark far out, and the centre too.", "Densities of states are of both spins, and are converged to about 5%, except beside narrow peaks and in dips. Those at the Fermi level are averaged over about 0.1 eV, so beside a steep edge they take in its tail.", "The rest of the states lies in shells that aren't named, such as most elements' outer s, or in no orbital, as between the atoms. Most metals' empty p shells aren't projected on, so their neighbours' counts and shares take in part of that weight.", "These states are calculated without spin–orbit coupling, which would split Ta 5d and W 5d."], "values": {"filled_shells": {"Ta 5d": {"electrons_per_atom": 4.0, "centre_eV": -2.24, "lower_mark_eV": -4.4, "upper_mark_eV": -0.6}, "W 5d": {"electrons_per_atom": 5.0, "centre_eV": -2.1, "lower_mark_eV": -4.3, "upper_mark_eV": -0.5}, "Mn 3d": {"electrons_per_atom": 5.9, "centre_eV": -1.57, "lower_mark_eV": -3.2, "upper_mark_eV": -0.6}}, "states_at_the_fermi_level_per_eV_per_atom": 0.57, "mean_states_per_eV_per_atom_in_ranges_from_the_fermi_level": {"−1.5 to 0 eV": 1.29, "−0.3 to 0 eV": 0.76, "0 to 0.3 eV": 0.46, "0 to 1.5 eV": 0.5}, "shares_at_the_fermi_level_percent": {"W 5d": 43, "Ta 5d": 31, "Mn 3d": 8, "the rest": 18}, "states_at_the_fermi_level_per_eV_per_atom_of_its_element": {"Ta 5d": 0.35, "W 5d": 0.6, "Mn 3d": 0.47}}, "structure": {"cell": {"a": 3.192, "c": 16.004}, "sites": [["Ta", "1a", 0, 0, 0], ["Ta", "2g", 0, 0, 0.2039], ["Ta", "2g", 0, 0, 0.4066], ["W", "2h", 0.5, 0.5, 0.1016], ["W", "2h", 0.5, 0.5, 0.3048], ["Mn", "1d", 0.5, 0.5, 0.5]], "relaxed_in": "r²SCAN", "starting_structure": "a calculated one from the Alexandria database"}, "ground_state": {"method": "r²SCAN", "program": "our DFT code", "energy_above_hull_meV_per_atom": 30, "magnetic_order": "none"}, "notes_on_the_results": {"notes": ["Within 1.5 eV of the Fermi level the density of states, per eV and atom and averaged over about 0.1 eV, is highest (1.78) at −0.90 eV. It stays above half of that from −2.43 to −0.28 eV, which reaches beyond those 1.5 eV. Within 1.5 eV of the Fermi level it is lowest (0.32) at +0.65 eV."]}, "run_times": {"this_property": ["Our DFT code, r²SCAN single point with density of states (10 atoms, 363 k-points, 1,764-point k-mesh for the density of states): 13 s on 16 vCPUs (AMD EPYC)."]}}